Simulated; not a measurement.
{"formula": "FeRhTeO6", "space_group": "P4_2nm", "property": "electric field gradients and quadrupole couplings", "method": {"name": "r²SCAN+U (U = 2.5 eV on Fe)", "program": "dft", "known_error": "In our tests on 74 crystals, none a known magnet or with a U, 83 quadrupole couplings lay typically 10% from the measured ones, but small ones can be far off, and in four salts with nearly degenerate d orbitals Fe's Mössbauer splittings were mostly 1.6 to 3 times too large."}, "notes": ["The gradients are for atoms at rest. Vzz is the tensor's principal value of largest size. A coupling is the size of eQVzz/h, for the isotope's tabulated quadrupole moment Q (Stone, IAEA, INDC(NDS)-0833, 2021). A site's number counts its element's sites in the structure's order.", "Spin–orbit coupling is left out, which can move the gradients at and beside Te. In our tests it moved some heavy elements' by next to nothing, and Bi's in Bi₂Se₃ by over half.", "The gradients are those of the magnetic state, whose order, uneven filling of the orbitals or slight distortion can give a site a gradient or an asymmetry that the structure's symmetry forbids. Where it makes a site's atoms differ, the largest is given. An NQR line leaves out the hyperfine field of that order, which would split it.", "The remaining notes are on the crystal's structure and ground state.", "In our tests on oxides, the gap in r²SCAN with a U missed measured ones by 0.5 eV on average, and was about as often too wide as too narrow.", "r²SCAN+U can choose the wrong magnetic order, or give one to a crystal that really has none."], "caution": "Some of these results are doubtful; see the notes after them.", "structure": {"cell": {"a": 4.616, "c": 9.185}, "sites": [["Fe", "2a", 0, 0, 0], ["Rh", "2a", 0, 0, 0.33], ["Te", "2a", 0, 0, 0.6652], ["O", "4c", 0.1901, 0.1901, 0.8272], ["O", "4c", 0.1917, 0.1917, 0.503], ["O", "4c", 0.2019, 0.2019, 0.1613]], "relaxed_in": "r²SCAN+U (U = 2.5 eV on Fe)", "starting_structure": "a calculated one from the Alexandria database"}, "values": {"sites": {"Fe": {"Vzz_1e21_V_per_m2": 1.64, "asymmetry": 0.6}, "Rh": {"Vzz_1e21_V_per_m2": 4.11, "asymmetry": 0.61}, "Te": {"Vzz_1e21_V_per_m2": -3.11, "asymmetry": 0.23}, "O1": {"Vzz_1e21_V_per_m2": -12.8, "asymmetry": 0.85, "Vzz_axis": "at right angles to c", "isotope": "17O", "quadrupole_coupling_size_MHz": 7.94, "highest_NQR_line_MHz": 2.15}, "O2": {"Vzz_1e21_V_per_m2": -13.7, "asymmetry": 0.61, "Vzz_axis": "at right angles to c", "isotope": "17O", "quadrupole_coupling_size_MHz": 8.48, "highest_NQR_line_MHz": 2.39}, "O3": {"Vzz_1e21_V_per_m2": -12.2, "asymmetry": 0.96, "Vzz_axis": "at right angles to c", "isotope": "17O", "quadrupole_coupling_size_MHz": 7.53, "highest_NQR_line_MHz": 2.0}}}, "ground_state": {"method": "r²SCAN+U", "program": "dft", "energy_above_hull_meV_per_atom": 0, "magnetic_order": "antiferromagnetic"}, "notes_on_the_results": {"notes": ["By Löwdin's projections, O1's p orbital along the axis of Vzz holds 1.89 electrons, and the two across it 1.59 each on average; O2's p orbital along the axis of Vzz holds 1.90 electrons, and the two across it 1.58 each on average; O3's p orbital along the axis of Vzz holds 1.89 electrons, and the two across it 1.60 each on average. These counts move charge from anions to cations, so they compare only between sites with like neighbours, and to about 0.03 electron. In our tests such counts followed large changes of a gradient, but not always those of about 10%.", "Where the asymmetry is near 1, Vzz's sign and axis say little."]}, "run_times": {"this_property": ["r²SCAN+U single point with electric field gradients (36 atoms, 96 k-points, spin-polarised): 75 s on 16 vCPUs (AMD EPYC).", "r²SCAN+U single point (36 atoms, 96 k-points, spin-polarised): 93 s on 16 vCPUs (AMD EPYC).", "Together these used 45 vCPU-minutes."]}}